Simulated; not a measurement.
{"material": "Sm on ZnTe(001)", "family": "semiconductors under one contact", "design": {"semiconductor": "ZnTe", "face": "(001)", "contact": "Sm"}, "name": "Sm on ZnTe(001)", "semiconductor": "ZnTe", "semiconductor_face": "(001)", "contact": "Sm", "contact_structure": "double hcp", "contact_space_group": "P6_3/mmc", "spin": "none, so any magnetic order is left out", "terminating_element": null, "segregated_element": null, "method": "Periodic cells of alternating semiconductor and contact, each with two interfaces and its own orientation of the contact, which takes the strain. The learned potential PET-MAD chose each cell's endings and arrangement. Our DFT code then relaxed all but the semiconductor's middle in r²SCAN (PAW, 480 eV). A barrier joins r²SCAN's Fermi level to the bulk's HSE06 band edges through the electrostatic potential in that middle, with spin–orbit coupling in the valence edge. It and the interface energy are means of the cell's two interfaces. The interface energy is against the bulk semiconductor and the strained contact, whose strain energy is the learned potential's, at the chemical potentials given, and against the pure element for any added atoms. A relaxation has settled once its forces are under 0.12 eV/Å and the next step promises under 0.03 eV, or once they are under 0.35 eV/Å and two steps have gained under 0.03 eV.", "check_against_measurements": {"summary": "The calculated electron barriers were compared with 84 published values, for cleanly laid metals and a few silicides on 16 semiconductors, and their difference between two semiconductors under one contact was 0.42 eV off (root mean square), or 0.38 eV without two partly finished cases. Diamond, SiC, GaN and ZnO were then set aside, as their barriers had been 0.6 to 1.2 eV off in separate checks of changing the contact, and on the other eleven it was 0.30 eV off, against 0.58 eV for predicting none, with barriers that were 0.16 eV too low on average, and nearly 0.4 eV on ZnS, ZnTe and CdTe. The difference between two contacts on one III–V crystal was worse than predicting none, and so was that between two nitrides or other such compounds on Si or Ge. On Ge, counting a later comparison, six of the seven contacts that were calculated under 0.35 eV measure 0.49 to 0.60. The ordered alloys, InAs, GaSb, AlSb, AlP, BP, BAs, BeTe, CdSe, the polar faces of CdS, compound contacts on any of these but Si and Ge, hole barriers, interface energies and the effect of changing the face are unchecked.", "properties": {"electron barrier": {"bar": "missed, with an error in a change of 0.42 eV, against a bar of 0.40 and 1.50 for predicting no change, once two partly finished cases are counted", "least_change_taken_as_resolved": "0.45 eV"}}, "failed": {"a barrier's change between two contacts on one III–V crystal": "an error in a change of 0.22 eV, against a bar of 0.40 and 0.17 for predicting no change", "a barrier's change between two nitrides or other such compounds on Si or Ge": "an error in a change of 0.36 eV, against a bar of 0.40 and 0.26 for predicting no change"}}, "notes": ["the 4f electrons of Sm are held in the core, as for a trivalent atom", "every interface is clean and at 0 K; the search lets the outer 3 to 4 Å of each crystal mix, which for a reactive metal can take up most or all of the contact, as that may be only 11 Å thick", "the search is short and can miss the lowest arrangement, and the barriers have no image lowering or band bending", "the k-mesh is shifted to leave out the zone's centre, so states at a band's very edge aren't sampled; a negative barrier means that the Fermi level lies in the band, and its size is rough", "VASP supplied the band edges' small steps from the k-mesh to the true extrema, and the spin–orbit shift", "the learned potential was given Y in place of Sm"], "caution": "Some of these results are doubtful; see the notes after them.", "electron_barrier_eV": 0.77, "hole_barrier_eV": 1.19, "hse06_band_gap_eV": 1.96, "interface_energy_J_per_m2": -2.66, "values_are": "means over the cells", "cells_without_a_result": 0, "barrier_standard_error_eV": 0.14, "barrier_standard_error_is": "from the 0.14 eV by which such a contact's cells usually scatter", "chemical_potentials_against_the_elements_eV": {"Zn": -0.57, "Te": -0.57, "Sm": 0.0}, "cells": [{"contact_face": "(0001)", "contact_strains_percent": [0.4, -3.3], "area_angstrom2": 56.1, "formula": "Sm34Te30Zn24", "electron_barrier_eV": 0.77, "hole_barrier_eV": 1.19, "interface_energy_J_per_m2": -2.66, "k_mesh": [6, 4, 1], "largest_force_eV_per_angstrom": 0.109, "relaxation_settled": true, "thickest_mixed_layer_angstrom": 5.7, "contact_atoms": 34, "contact_atoms_over_3.6_angstrom_from_the_semiconductors": 15, "structure_from_the_learned_potential": {"lattice_angstrom": [[4.324, 4.324, 0.0], [-8.647, 4.324, 0.0], [-2.683, -1.182, 46.587]], "species": ["Sm", "Sm", "Sm", "Sm", "Sm", "Te", "Te", "Te", "Sm", "Sm", "Sm", "Zn", "Zn", "Te", "Te", "Zn", "Sm", "Sm", "Te", "Te", "Te", "Zn", "Zn", "Zn", "Te", "Te", "Te", "Zn", "Zn", "Zn", "Te", "Te", "Te", "Zn", "Zn", "Zn", "Te", "Te", "Te", "Zn", "Zn", "Zn", "Te", "Te", "Te", "Zn", "Zn", "Zn", "Te", "Te", "Te", "Zn", "Zn", "Zn", "Te", "Te", "Te", "Zn", "Zn", "Sm", "Zn", "Sm", "Te", "Sm", "Sm", "Te", "Te", "Te", "Sm", "Sm", "Sm", "Sm", "Sm", "Sm", "Sm", "Sm", "Sm", "Sm", "Sm", "Sm", "Sm", "Sm", "Sm", "Sm", "Sm", "Sm", "Sm", "Sm"], "cartesian_positions_angstrom": [[-3.398, 3.372, -19.076], [-0.85, 0.519, -18.967], [-6.238, 5.915, -18.943], [-0.01, 4.263, -18.867], [-2.516, 6.734, -18.846], [-0.018, 2.207, -16.527], [-0.242, 6.508, -16.506], [-4.554, 6.629, -16.446], [1.975, 4.468, -15.449], [-2.298, 4.367, -15.423], [-6.707, 4.306, -15.364], [-0.942, 2.081, -13.72], [-3.358, 6.571, -13.441], [-0.04, 4.472, -13.177], [-4.542, 4.21, -13.174], [4.02, 4.228, -13.062], [1.999, 2.097, -12.124], [-4.32, 2.186, -10.789], [2.168, 4.351, -10.033], [-2.178, 4.353, -9.981], [-6.465, 4.294, -9.92], [-0.026, 4.182, -8.414], [4.306, 4.315, -8.425], [-4.281, 4.463, -8.353], [-4.333, 6.544, -6.839], [0.006, 2.114, -6.862], [0.005, 6.475, -6.953], [-2.162, 2.162, -5.35], [-2.162, 6.486, -5.35], [2.162, 2.162, -5.35], [-2.162, 4.324, -3.822], [-6.486, 4.324, -3.822], [2.162, 4.324, -3.822], [0.0, 0.0, -2.293], [0.0, 4.324, -2.293], [-4.324, 4.324, -2.293], [0.0, 2.162, -0.764], [0.0, 6.486, -0.764], [-4.324, 6.486, -0.764], [-2.162, 6.486, 0.764], [2.162, 2.162, 0.764], [-2.162, 2.162, 0.764], [-6.486, 4.324, 2.293], [2.162, 4.324, 2.293], [-2.162, 4.324, 2.293], [0.0, 4.324, 3.822], [-4.324, 4.324, 3.822], [0.0, 0.0, 3.822], [0.0, 6.486, 5.35], [-4.324, 6.486, 5.35], [0.0, 2.162, 5.35], [2.177, 2.043, 6.836], [-2.167, 2.218, 6.81], [-2.156, 6.538, 6.92], [2.077, 4.283, 8.284], [-2.271, 4.298, 8.374], [-6.49, 4.425, 8.642], [-0.312, 0.769, 9.952], [-0.937, 3.355, 10.585], [-4.151, 3.896, 10.691], [1.039, 5.332, 10.727], [1.986, 2.504, 10.866], [-3.762, 6.702, 11.535], [-0.858, 1.28, 12.815], [-0.988, 5.576, 12.818], [-6.418, 4.436, 13.553], [-3.057, 3.287, 13.742], [1.195, 3.49, 13.777], [-4.27, 6.607, 14.707], [-5.196, 3.142, 16.147], [-1.26, 4.128, 16.053], [1.945, 5.277, 16.09], [0.959, 1.328, 16.175], [2.773, 3.173, 18.708], [-6.783, 4.062, 19.128], [0.138, 5.785, 19.019], [-0.741, 2.354, 19.024], [-3.358, 4.972, 18.692], [-5.287, 5.567, 21.814], [-1.861, 6.39, 21.915], [0.788, 3.804, 21.877], [-0.148, 0.349, 21.896], [-2.733, 3.0, 21.864], [2.751, 3.191, 24.776], [-6.794, 4.143, 24.789], [0.192, 5.795, 24.786], [-0.752, 2.367, 24.761], [-3.324, 4.957, 24.788]]}, "structure_relaxed_in_r2scan": {"lattice_angstrom": [[4.324, 4.324, 0.0], [-8.647, 4.324, 0.0], [-2.8, -1.228, 46.924]], "species": ["Sm", "Sm", "Sm", "Sm", "Sm", "Te", "Te", "Te", "Sm", "Sm", "Sm", "Zn", "Zn", "Te", "Te", "Zn", "Sm", "Sm", "Te", "Te", "Te", "Zn", "Zn", "Zn", "Te", "Te", "Te", "Zn", "Zn", "Zn", "Te", "Te", "Te", "Zn", "Zn", "Zn", "Te", "Te", "Te", "Zn", "Zn", "Zn", "Te", "Te", "Te", "Zn", "Zn", "Zn", "Te", "Te", "Te", "Zn", "Zn", "Zn", "Te", "Te", "Te", "Zn", "Zn", "Sm", "Zn", "Sm", "Te", "Sm", "Sm", "Te", "Te", "Te", "Sm", "Sm", "Sm", "Sm", "Sm", "Sm", "Sm", "Sm", "Sm", "Sm", "Sm", "Sm", "Sm", "Sm", "Sm", "Sm", "Sm", "Sm", "Sm", "Sm"], "cartesian_positions_angstrom": [[-3.294, 3.358, -19.18], [-0.767, 0.469, -19.109], [-6.21, 5.917, -19.097], [0.082, 4.266, -19.012], [-2.474, 6.735, -18.989], [-0.063, 2.208, -16.551], [-0.24, 6.51, -16.603], [-4.52, 6.582, -16.51], [2.012, 4.441, -15.521], [-2.308, 4.386, -15.432], [-6.701, 4.313, -15.44], [-1.186, 2.098, -13.607], [-3.252, 6.599, -13.42], [-0.015, 4.426, -13.217], [-4.559, 4.284, -13.193], [4.043, 4.254, -13.098], [1.978, 2.093, -12.14], [-4.356, 2.182, -10.921], [2.165, 4.384, -9.983], [-2.188, 4.338, -9.965], [-6.499, 4.265, -9.876], [-0.033, 4.196, -8.399], [4.291, 4.318, -8.395], [-4.296, 4.451, -8.352], [-4.336, 6.531, -6.824], [0.004, 2.125, -6.843], [0.003, 6.474, -6.925], [-2.162, 2.162, -5.35], [-2.162, 6.486, -5.35], [2.162, 2.162, -5.35], [-2.162, 4.324, -3.822], [-6.486, 4.324, -3.822], [2.162, 4.324, -3.822], [0.0, 0.0, -2.293], [0.0, 4.324, -2.293], [-4.324, 4.324, -2.293], [0.0, 2.162, -0.764], [0.0, 6.486, -0.764], [-4.324, 6.486, -0.764], [-2.162, 6.486, 0.764], [2.162, 2.162, 0.764], [-2.162, 2.162, 0.764], [-6.486, 4.324, 2.293], [2.162, 4.324, 2.293], [-2.162, 4.324, 2.293], [0.0, 4.324, 3.822], [-4.324, 4.324, 3.822], [0.0, 0.0, 3.822], [0.0, 6.486, 5.35], [-4.324, 6.486, 5.35], [0.0, 2.162, 5.35], [2.183, 2.042, 6.835], [-2.167, 2.212, 6.828], [-2.163, 6.52, 6.91], [2.034, 4.269, 8.244], [-2.182, 4.307, 8.359], [-6.544, 4.379, 8.557], [-0.388, 0.738, 9.952], [-0.962, 3.326, 10.569], [-4.19, 3.813, 10.621], [1.179, 5.331, 10.782], [2.016, 2.478, 10.845], [-3.685, 6.638, 11.558], [-0.849, 1.312, 12.788], [-1.017, 5.573, 12.84], [-6.428, 4.483, 13.591], [-3.052, 3.258, 13.737], [1.238, 3.535, 13.76], [-4.292, 6.731, 14.855], [-5.073, 3.281, 16.192], [-1.296, 4.192, 16.111], [1.934, 5.307, 16.159], [0.991, 1.474, 16.256], [2.808, 3.169, 18.794], [-6.74, 4.07, 19.132], [0.16, 5.806, 19.102], [-0.711, 2.39, 19.089], [-3.326, 4.998, 18.81], [-5.281, 5.562, 21.846], [-1.873, 6.433, 21.997], [0.76, 3.844, 21.908], [-0.12, 0.346, 21.94], [-2.724, 3.009, 21.943], [2.758, 3.196, 24.834], [-6.814, 4.154, 24.953], [0.179, 5.735, 24.938], [-0.747, 2.346, 24.827], [-3.377, 4.924, 24.929]]}}], "notes_on_the_results": {"known_limit": "Where our DFT code holds a lanthanide's 4f shell in the core, it uses pslibrary's PAW files with an added f projector. That projector was set by agreement with VASP, so a repeat in VASP isn't wholly independent. ", "notes": ["in cell 1 the two interfaces together are rich in the semiconductor's anions, as the search could choose among a face's endings and add atoms; a real contact with fewer to draw on could have another barrier", "the chemical potentials given are in the middle of the range that the two crystals allow; the search could add or remove atoms at those, as if from a reservoir, and the interface energy includes what that gained; had the two crystals been their only source, with pure elements left over, the same cells would give about −2.2 J/m², or less if those elements reacted in turn", "in its cell the two crystals have mixed, so the interface isn't abrupt: the barrier there is that of the mixed layer found, and not of the contact's own crystal and face, and the interface energy includes the heat of that reaction, as far as this thin cell and short search let it go", "the calculated gap is 0.2 to 0.4 eV narrower than the measured one"]}, "run_times": ["structure search with the learned potential PET-MAD (88 atoms): 545 s on 16 vCPUs (AMD EPYC).", "r²SCAN relaxation in our DFT code (88 atoms): 136 s on 16 vCPUs (AMD EPYC).", "r²SCAN single point in our DFT code (88 atoms): 1,387 s on 16 vCPUs (Intel Xeon)."]}